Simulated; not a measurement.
{"formula": "Sc4SbTe3", "space_group": "Cmmm", "property": "Mössbauer parameters", "of": {"nucleus": "121Sb"}, "method": {"name": "r²SCAN+rVV10", "program": "dft", "known_error": "In our tests its isomer shifts missed 16 measured ones by 0.5 mm/s on average, and its quadrupole couplings missed 83 measured ones of various elements, three of them Sb's, by 10% in the median."}, "notes": ["The parameters are for atoms at rest. Velocities are for the γ ray of 37.13 keV. The coupling is eQVzz, for the ground level's tabulated quadrupole moment Q of −543 mb (Stone, IAEA, INDC(NDS)-0833, 2021).", "The isomer shift is against InSb, from the density at the nucleus by a straight line that is fitted to the measured shifts of 16 sites. In our tests that line put InSb itself at +0.47 mm/s, and not at zero. How well it ranks similar crystals hasn't been tested.", "Spin–orbit coupling is left out, which can move the gradients at and beside Sb and Te. In our tests it moved some heavy elements' by next to nothing, and Bi's in Bi₂Se₃ by over half."], "caution": "Some of these results are doubtful; see the notes after them.", "structure": {"cell": {"a": 8.308, "b": 11.735, "c": 4.137}, "sites": [["Sc", "4g", 0.2606, 0, 0], ["Sc", "4j", 0, 0.2563, 0.5], ["Sb", "2c", 0.5, 0, 0.5], ["Te", "2d", 0, 0, 0.5], ["Te", "4e", 0.25, 0.25, 0]], "relaxed_in": "r²SCAN+rVV10", "starting_structure": "a calculated one from the Alexandria database"}, "values": {"sites": {"Sb": {"isomer_shift_mm_per_s": 1.68, "quadrupole_coupling_mm_per_s": -0.21, "Vzz_1e21_V_per_m2": 0.47, "asymmetry": 0.12, "Vzz_axis": "along a"}}}, "ground_state": {"method": "r²SCAN+rVV10", "program": "dft", "energy_above_hull_meV_per_atom": 49, "magnetic_order": "none"}, "notes_on_the_results": {"notes": ["At Sb, a coarser mesh of k-points changes the quadrupole coupling by 0.03 mm/s.", "By Löwdin's projections, Sb's valence shell holds 1.58 s and 4.13 p electrons, of which the p orbital along the axis of Vzz holds 1.38 electrons, and the two across it 1.37 each on average. These counts move charge from anions to cations, so they compare only between sites with like neighbours, and to about 0.03 electron. In our tests an imbalance of under 0.2 electron followed the gradient poorly. In a few test crystals an s electron was worth about −19 mm/s of shift, and a p electron +1."]}, "run_times": {"this_property": ["r²SCAN+rVV10 single point with electric field gradients, 2 runs (8 atoms): 17 s (960 k-points) and 25 s (2,000 k-points) on 16 vCPUs (AMD EPYC).", "r²SCAN+rVV10 single point (8 atoms, 432 k-points): 39 s on 4 vCPUs (AMD EPYC).", "Together these used 14 vCPU-minutes."]}}